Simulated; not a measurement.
{"formula": "Li2Hg2In", "space_group": "P4/mbm", "property": "optical response and colour of a metal", "method": {"name": "r²SCAN", "program": "dft", "known_error": "In our tests on 21 metals, its reflectance near 633 nm missed the measured one by 4 percentage points in the median, but by 19 to 28 in copper, TiN and AuAl₂, and in an earlier test by 38 in VN."}, "notes": ["The spectrum is that of independent particles, without local fields or spin–orbit coupling. The free electrons' damping isn't calculated, but taken as 0.1 eV. The transitions between bands are smeared by 0.1 eV, and their lifetimes, which would smooth peaks and dips, are left out.", "A reflectance is a flat surface's at normal incidence, and the colour is that of its mirror reflection in daylight. They and ε are means over polarisations. The film is free-standing and has that mean ε, and the sunlight is AM1.5G. The sphere is far smaller than the wavelength, and a value for a range is a mean over photon energy. The dip is the lowest clear local minimum from 390 to 750 nm, and its place is only rough.", "The lowest plasmon is taken as the first energy at which ε₁ rises through zero with an ε₂ under 2, or under 5 if that zero is sharp. The strongest peak of energy loss can lie far higher. Over 8 eV ε₁ often grazes zero, so the plasmon can be many eV wide, and another zero could have counted. Its energy hasn't been tested against measurement."], "values": {"unscreened_plasma_energy_of_free_electrons_eV": 6.53, "polarisation_of_plasmon_and_onset": "none, as they are those of the mean ε", "lowest_plasmon_eV": 9.95, "interband_onset_eV": null, "reflectance_percent": {"450 nm": 71, "550 nm": 74, "633 nm": 82, "650 nm": 82}, "permittivity_at_633_nm": {"ε1": -20, "ε2": 12}, "dip_in_reflectance": {"wavelength_nm": 470, "reflectance_percent": 70}, "interband_ε2": {"0.5 eV": 136, "0.75 eV": 62, "1 eV": 42, "1.25 eV": 34, "1.5 eV": 22, "2 eV": 11, "3 eV": 7.5, "5 eV": 2.0}, "plasmonic_quality_−ε1/ε2_at_633_nm": 1.7, "colour_CIELAB": {"L*": 89, "a*": 4, "b*": 3, "C*": 5}, "sunlight_absorbed_by_an_opaque_piece_percent": 19, "daylight_through_a_10_nm_film_percent": 27, "width_of_hyperbolic_range_eV": 0.0, "absorption_of_a_small_sphere_in_water_um2_per_um3": {"400 to 700 nm": 14, "700 to 1350 nm": 2.0}, "mean_interband_ε2_from_800_to_2500_nm": 51}, "structure": {"cell": {"a": 7.77, "c": 3.311}, "sites": [["Li", "4g", 0.1635, 0.6635, 0], ["Hg", "4h", 0.3655, 0.8655, 0.5], ["In", "2b", 0, 0, 0.5]], "relaxed_in": "r²SCAN", "starting_structure": "a calculated one from the Alexandria database"}, "ground_state": {"method": "r²SCAN", "program": "dft", "energy_above_hull_meV_per_atom": 9, "magnetic_order": "none"}, "notes_on_the_results": {"notes": ["The free electrons' plasma energy is 6.53 eV (6.5 across c and 6.6 along c). With the transitions between bands, the lowest plasmon lies at 9.95 eV, where the mean ε₁ rises through zero and ε₂, with the free electrons' part, is 0.89.", "The mean ε₂ of the transitions between bands is already over 1 at 0.3 eV, the lowest energy that is looked at, so no onset is given. A clear window, in which it stays under 1 just above the plasmon, is looked for only where the plasmon lies under 5 eV.", "The absorption of a small sphere of it in water has no strong, clear peak between 0.5 and 5 eV, but rises to 237 μm² per μm³ by 5 eV. The sphere's plasmon needs ε₁ near −3.5 and a small ε₂."]}, "run_times": {"this_property": ["r²SCAN single point with independent-particle optics (10 atoms, 288 k-points, 144-point k-mesh for the optics, 119 bands, k·p interpolation between the k-points): 61 s on 4 vCPUs (Intel Xeon)."]}}